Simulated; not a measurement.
{"formula": "Sc3Co4As4", "space_group": "Immm", "property": "altermagnetism and spin splitting", "method": {"name": "r²SCAN", "program": "dft", "known_error": "Its classing of a given order agreed with a second analysis for all 137 antiferromagnets in our tests, so it is as sure as the calculated order and structure."}, "notes": ["In the calculated order, spins are opposed in all of the Co–Co pairs at 2.65 Å and in none at 2.72 Å. The real crystal's pattern can be another.", "The remaining notes are on the crystal's structure and ground state.", "r²SCAN puts the magnetic metals Cr, Fe and Co too low in energy beside many of their compounds, so one that has been made can seem unstable, most of all where that element is among its competing phases.", "r²SCAN can give a metal moments that are too large, or that the real one lacks, and can choose the wrong order."], "caution": "Some of these results are doubtful; see the notes after them.", "structure": {"cell": {"a": 3.834, "b": 6.631, "c": 12.66}, "sites": [["Sc", "2a", 0, 0, 0], ["Sc", "4j", 0.5, 0, 0.3732], ["Co", "8l", 0, 0.3001, 0.3216], ["As", "4h", 0, 0.2107, 0.5], ["As", "4i", 0, 0, 0.2177]], "relaxed_in": "r²SCAN", "starting_structure": "a calculated one, made by putting other elements into a structure from the Materials Project or the Crystallography Open Database and relaxing it with the learned potential PET-OMat"}, "values": {"is_altermagnet": false, "largest_spin_moment_within_a_sphere_μB": 0.78, "best_other_order_less_best_altermagnet_meV_per_magnetic_atom": -1.9}, "ground_state": {"method": "r²SCAN", "program": "dft", "energy_above_hull_meV_per_atom": 103, "magnetic_order": "antiferromagnetic"}, "notes_on_the_results": {"notes": ["It isn't an altermagnet, since a translation takes one spin's atoms to the other's, which makes the two spins' bands the same at every k-point. Of the orders that were searched, the best altermagnet lies within 4 meV per Co of it, which is too close to rank. That compares the best order of each sort on the structure and k-points of the search's rougher runs, and so leaves out what each gains by relaxing."]}}